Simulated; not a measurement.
{"formula": "KFe(SO4)2", "space_group": "C2/m", "property": "magnetic ordering temperature, exchange couplings and magnons", "method": {"name": "r²SCAN+U (U = 2.5 eV on Fe) fit to collinear orders' energies, with a classical Monte Carlo", "program": "The DFT code and UppASD 6.0.2", "known_error": "On oxides and fluorides with a U it was mostly too low, and came within a quarter of the measured ordering temperature for 7 of 9 in our first test but only 1 of 11 in a second, where it gave 0.1 to 2 times the measured one, and it was far too high for a ferromagnetic iodide."}, "notes": ["These values belong to the calculated collinear order, which may well not be the real one, and another order would have others.", "The couplings are from the energies of collinear orders, with the relaxed crystal held. 10 runs were made, in cells of up to 24 atoms. The k-meshes have 30 to 45 points.", "The model leaves out anisotropy, which can hold a collinear order against a small gain.", "The Curie–Weiss temperature is much rougher than an ordering temperature, and can have the wrong sign where couplings compete.", "A coupling's neighbours are the number of such pairs that an atom of its first site has, on average.", "With the same couplings, quantum spins S would have mean-field and Curie–Weiss temperatures (S + 1)/S times as large as these classical ones.", "With a U the couplings and magnons may still be too strong. Classical spins order too low, which can hide that in the temperature.", "The remaining notes are on the crystal's structure and ground state.", "In our tests on oxides, the gap in r²SCAN with a U missed measured ones by 0.5 eV on average, and was about as often too wide as too narrow.", "r²SCAN+U can choose the wrong magnetic order, or give one to a crystal that really has none."], "caution": "Some of these results are doubtful; see the notes after them.", "values": {"neel_temperature_K": null, "mean_field_temperature_K": null, "curie_weiss_temperature_K": -51, "model_keeps_the_order": false, "magnon_bandwidth_meV": null, "mean_spins_with_what_they_induce_μB": {"Fe": 5.0}, "chief_couplings": [{"pair": "Fe–Fe", "distance_Å": 4.83, "neighbours": 4, "spins": "half opposed", "J_meV": -1.34}, {"pair": "Fe–Fe", "distance_Å": 5.19, "neighbours": 2, "spins": "opposed", "J_meV": -3.86}]}, "structure": {"cell": {"a": 8.153, "b": 5.19, "c": 7.867, "beta": 95.31}, "sites": [["K", "2a", 0, 0, 0], ["Fe", "2c", 0, 0, 0.5], ["S", "4i", 0.372, 0, 0.7025], ["O", "4i", 0.2398, 0, 0.5605], ["O", "4i", 0.3128, 0, 0.8702], ["O", "8j", 0.0232, 0.2676, 0.317]], "relaxed_in": "r²SCAN+U (U = 2.5 eV on Fe)", "starting_structure": "a measured one from the Crystallography Open Database"}, "measured": ["The measured magnetic order is antiferromagnetic, in a sine-wave pattern, at 1.3 K, by neutron diffraction, on a powder (Serrano-González et al., Journal of Applied Physics, 1998).", "A real order can be non-collinear, or repeat over a longer distance than any of the few arrangements that are calculated."], "ground_state": {"method": "r²SCAN+U", "program": "dft", "energy_above_hull_meV_per_atom": 0, "magnetic_order": "antiferromagnetic"}, "notes_on_the_results": {"notes": ["They are fitted to E = −Σ J e·e over pairs of unit vectors, so a positive J favours parallel spins. There are 4 couplings, out to 8.9 Å, which take in those of longer bonds. Of the couplings, 2 are too small to tell from none, and taken as none. The fit has no separate term for 2 bonds within that reach. The fit misses the energies by 0.00 meV per spin, where those energies span 10 meV per spin.", "All of one atom's couplings add up to: Fe +7.71 meV. In such a sum each counts as positive where it favours this order. In the model, parallel spins lie 10 meV per spin above this order, with the structure held.", "Cooled in UppASD, the model ends in a spiral or canted state, 0.23 meV per spin below this order. That gain is 5.7% of the cooled state's energy. In that state the Fe–Fe pairs at 4.83 Å that are parallel in this order have a mean cosine of −0.17, and the Fe–Fe pairs at 4.83 Å that are opposed in this order have a mean cosine of −0.17.", "In a classical Monte Carlo (UppASD) the cooled state orders at 5.7 K, against 32 K in mean field. Since that state isn't the collinear order that was calculated, neither of its temperatures is given as a value. In one direction its order has next to no stiffness, since its layers or chains are hardly coupled or since couplings cancel, and a lone layer or chain of such spins never quite orders. So the Monte Carlo's figure is only an estimate: the temperature at which the order spreads across the finite sample that was simulated, or across one of its layers. Whether and where the real crystal orders would depend on its anisotropy and on quantum fluctuations, which are left out."]}, "run_times": {"this_property": ["r²SCAN+U single point, 6 runs (24 atoms, spin-polarised): from 8 s (32 k-points) to 14 s (45 k-points) on 16 vCPUs (AMD EPYC), summing to 62 s.", "r²SCAN+U single point, 4 runs (24 atoms, spin-polarised): from 20 s (30 k-points) to 23 s (32 k-points) on 4 vCPUs (AMD EPYC), summing to 85 s.", "UppASD, classical Heisenberg Monte Carlo temperature scan with the model's ground state (2 spins and 6 couplings per cell, supercells of some thousands of spins): 60 s on 16 vCPUs (AMD EPYC).", "Together these used 38 vCPU-minutes."]}}